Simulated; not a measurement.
{"formula": "C16H14BaO8", "space_group": "C2/c", "property": "electric field gradients and quadrupole couplings", "method": {"name": "r²SCAN+rVV10", "program": "dft", "known_error": "In our tests on 74 crystals, 83 quadrupole couplings of various elements lay typically 10% from the measured ones, and within 25% four times in five, though small ones can be far off."}, "notes": ["The gradients are for atoms at rest. Vzz is the tensor's principal value of largest size. A coupling is the size of eQVzz/h, for the isotope's tabulated quadrupole moment Q (Stone, IAEA, INDC(NDS)-0833, 2021). A site's number counts its element's sites in the structure's order.", "Our tests had no ²H. Where water or a CH₃, NH₃ or NH₄ group turns, a measured coupling is an average, and can be far smaller.", "The remaining notes are on the crystal's structure and ground state.", "The gap in r²SCAN+rVV10 is typically 20 to 30% too narrow, by our tests."], "caution": "Some of these results are doubtful; see the notes after them.", "values": {"sites": {"Ba": {"Vzz_1e21_V_per_m2": 5.89, "asymmetry": 0.75, "isotope": "137Ba", "quadrupole_coupling_size_MHz": 33.6, "highest_NQR_line_MHz": 18.3}, "H1": {"Vzz_1e21_V_per_m2": 2.73, "asymmetry": 0.05, "isotope": "2H", "quadrupole_coupling_size_MHz": 0.189, "highest_NQR_line_MHz": 0.144}, "H2": {"Vzz_1e21_V_per_m2": 2.85, "asymmetry": 0.05, "isotope": "2H", "quadrupole_coupling_size_MHz": 0.197, "highest_NQR_line_MHz": 0.15}, "H3": {"Vzz_1e21_V_per_m2": 3.25, "asymmetry": 0.12, "isotope": "2H", "quadrupole_coupling_size_MHz": 0.224, "highest_NQR_line_MHz": 0.175}, "H4": {"Vzz_1e21_V_per_m2": 3.71, "asymmetry": 0.1, "isotope": "2H", "quadrupole_coupling_size_MHz": 0.257, "highest_NQR_line_MHz": 0.199}, "H5": {"Vzz_1e21_V_per_m2": 2.87, "asymmetry": 0.06, "isotope": "2H", "quadrupole_coupling_size_MHz": 0.198, "highest_NQR_line_MHz": 0.152}, "H6": {"Vzz_1e21_V_per_m2": 2.52, "asymmetry": 0.05, "isotope": "2H", "quadrupole_coupling_size_MHz": 0.174, "highest_NQR_line_MHz": 0.133}, "H7": {"Vzz_1e21_V_per_m2": 2.79, "asymmetry": 0.06, "isotope": "2H", "quadrupole_coupling_size_MHz": 0.193, "highest_NQR_line_MHz": 0.147}, "C1": {"Vzz_1e21_V_per_m2": 3.38, "asymmetry": 0.15}, "C2": {"Vzz_1e21_V_per_m2": 3.68, "asymmetry": 0.24}, "C3": {"Vzz_1e21_V_per_m2": 3.59, "asymmetry": 0.06}, "C4": {"Vzz_1e21_V_per_m2": 2.78, "asymmetry": 0.34}, "C5": {"Vzz_1e21_V_per_m2": 3.45, "asymmetry": 0.04}, "C6": {"Vzz_1e21_V_per_m2": 2.37, "asymmetry": 0.3}, "C7": {"Vzz_1e21_V_per_m2": 3.47, "asymmetry": 0.15}, "C8": {"Vzz_1e21_V_per_m2": 5.5, "asymmetry": 0.27}, "O1": {"Vzz_1e21_V_per_m2": -12.7, "asymmetry": 0.56, "Vzz_axis": "at 89° to its shortest bond (to C)", "isotope": "17O", "quadrupole_coupling_size_MHz": 7.83, "highest_NQR_line_MHz": 2.23}, "O2": {"Vzz_1e21_V_per_m2": -12.8, "asymmetry": 0.87, "Vzz_axis": "at 88° to the line to its nearest atom, an H", "isotope": "17O", "quadrupole_coupling_size_MHz": 7.95, "highest_NQR_line_MHz": 2.15}, "O3": {"Vzz_1e21_V_per_m2": -12.3, "asymmetry": 0.58, "Vzz_axis": "at 90° to its shortest bond (to C)", "isotope": "17O", "quadrupole_coupling_size_MHz": 7.61, "highest_NQR_line_MHz": 2.16}, "O4": {"Vzz_1e21_V_per_m2": -17.9, "asymmetry": 0.25, "Vzz_axis": "at 88° to its shortest bond (to C)", "isotope": "17O", "quadrupole_coupling_size_MHz": 11.1, "highest_NQR_line_MHz": 3.29}}}, "structure": {"cell": {"a": 17.111, "b": 11.574, "c": 8.37, "beta": 100.66}, "sites": [["Ba", "4e", 0, 0.0698, 0.25], ["H", "8f", 0.034, 0.3216, 0.0388], ["H", "8f", 0.0759, 0.4734, 0.5835], ["H", "8f", 0.0955, 0.1891, 0.569], ["H", "8f", 0.1352, 0.2354, 0.4264], ["H", "8f", 0.1953, 0.4024, 0.4863], ["H", "8f", 0.2423, 0.1533, 0.7901], ["H", "8f", 0.2291, 0.0351, 0.1622], ["C", "8f", 0.0858, 0.3538, -0.0046], ["C", "8f", 0.0991, 0.1568, 0.8812], ["C", "8f", 0.1091, 0.4686, 0.0192], ["C", "8f", 0.1276, 0.279, 0.9112], ["C", "8f", 0.1756, 0.5094, 0.9628], ["C", "8f", 0.1937, 0.3211, 0.8509], ["C", "8f", 0.2177, 0.4359, 0.8793], ["C", "8f", 0.2434, 0.2469, 0.7678], ["O", "8f", 0.0694, 0.1059, 0.9886], ["O", "8f", 0.0844, 0.2258, 0.4611], ["O", "8f", 0.1052, 0.1109, 0.7466], ["O", "8f", 0.2141, 0.2127, 0.3203]], "relaxed_in": "r²SCAN+rVV10", "starting_structure": "a measured one from the Crystallography Open Database"}, "ground_state": {"method": "r²SCAN+rVV10", "program": "dft", "energy_above_hull_meV_per_atom": 186, "magnetic_order": "none"}, "notes_on_the_results": {"notes": ["By Löwdin's projections, O1's p orbital along the axis of Vzz holds 1.81 electrons, and the two across it 1.51 each on average; O2's p orbital along the axis of Vzz holds 1.92 electrons, and the two across it 1.58 each on average; O4's p orbital along the axis of Vzz holds 1.85 electrons, and the two across it 1.43 each on average. These counts move charge from anions to cations, so they compare only between sites with like neighbours, and to about 0.03 electron. In our tests such counts followed large changes of a gradient, but not always those of about 10%.", "Where the asymmetry is near 1, Vzz's sign and axis say little.", "The remaining notes are on the crystal's structure and ground state.", "Its volume ends 9% smaller and its cell's a ends 7% shorter than in the measured structure from which it began. The calculation leaves out thermal and zero-point expansion."]}, "run_times": {"this_property": ["r²SCAN+rVV10 single point with electric field gradients (78 atoms, 60 k-points): 33 s on 16 vCPUs (AMD EPYC).", "r²SCAN+rVV10 single point (78 atoms, 60 k-points): 42 s on 16 vCPUs (AMD EPYC).", "Together these used 20 vCPU-minutes."]}}